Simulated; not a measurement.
{"formula": "NaLi3Nb4O12", "space_group": "Im-3", "property": "refractive index and optical absorption", "method": {"name": "r²SCAN by independent particles, moved to HSE06's gap, without excitons, local fields, phonons or spin–orbit coupling", "program": "dft", "known_error": "In our tests on 54 crystals with direct gaps over 1.2 eV, it missed the refractive index measured below the gap by 3% on average, while Abbe numbers were about a quarter too high, and absorption near the edge was often only half the measured."}, "notes": ["The onsets share the error of HSE06's gap. In our tests on 25 oxides of early transition metals to which it gave 2 to 4 eV, HSE06 missed the measured gap, mostly an edge of absorption, by 0.4 eV on average, and was usually too wide.", "The remaining notes are on the crystal's structure and ground state.", "The gap in r²SCAN is typically 20 to 30% too narrow, by our tests."], "values": {"refractive_index_at_long_wavelengths": 2.29, "electronic_permittivity": 5.22, "refractive_index_at_589_nm": 2.39, "abbe_number": 16, "onset_of_direct_absorption_at_1_per_μm_eV": 3.91, "onset_above_band_gap_eV": 0.1, "onset_of_direct_absorption_at_10_per_μm_eV": 4.01, "direct_absorption_at_589_nm_per_μm": 0, "efficiency_of_an_ideal_solar_cell_0.5_μm_thick_by_direct_absorption_percent": 0.1}, "structure": {"cell": {"a": 7.559}, "sites": [["Na", "2a", 0, 0, 0], ["Li", "6b", 0, 0.5, 0.5], ["Nb", "8c", 0.25, 0.25, 0.25], ["O", "24g", 0, 0.1882, 0.3]], "relaxed_in": "r²SCAN", "starting_structure": "a calculated one from the Alexandria database"}, "ground_state": {"method": "r²SCAN", "program": "dft", "energy_above_hull_meV_per_atom": 26, "magnetic_order": "none"}, "notes_on_the_results": {"notes": ["Every transition is moved up by 0.93 eV, which makes the least direct gap 3.87 eV, as in HSE06. The band gap in HSE06 is 3.81 eV, and without phonons nothing is absorbed between the two.", "The transition across r²SCAN's least direct gap, at H, is allowed: its Kane energy 2|p|²/m is 2.34 eV, as a mean over polarisations. That is summed over the 3 transitions within about 0.03 eV of the lowest.", "Up to 11 eV, the mean ε₂, smoothed by 0.1 eV, has peaks of 8.9 at 6.6 eV and 4.8 at 10.3 eV."]}, "run_times": {"this_property": ["HSE06 single point with band energies (20 atoms, 4×4×4 k-mesh, bands at 3 k-points): 35 s on 16 vCPUs (Intel Xeon).", "r²SCAN single point with independent-particle optics (20 atoms, 5×5×5 k-mesh, 143 bands, k·p interpolation between the k-points): 73 s on 4 vCPUs (Intel Xeon).", "r²SCAN single point with independent-particle optics (20 atoms, 5×5×5 k-mesh, 1 k-point for the optics, 50 empty bands): 12 s on 4 vCPUs (Intel Xeon).", "Together these used 15 vCPU-minutes."]}}